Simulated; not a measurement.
{"formula": "Ca3Pd8Au", "space_group": "R3m", "property": "Mössbauer parameters", "of": {"nucleus": "197Au"}, "method": {"name": "r²SCAN", "program": "dft", "known_error": "Those of linear gold(I) were 11 to 38% too small, and those of square-planar gold(III) up to 1.9 mm/s off, most of all where the measured one is near zero."}, "notes": ["Spin–orbit coupling is left out, which can move the gradients at and beside Au. In our tests it moved some heavy elements' by next to nothing, and Bi's in Bi₂Se₃ by over half."], "values": {"sites": {"Au": {"isomer_shift_mm_per_s": null, "quadrupole_splitting_mm_per_s": -0.24, "Vzz_1e21_V_per_m2": -2.31, "asymmetry": 0, "Vzz_axis": "along c (towards a neighbouring Ca)"}}}, "structure": {"cell": {"a": 5.358, "c": 26.302}, "sites": [["Ca", "3a", 0, 0, 0], ["Ca", "3a", 0, 0, 0.1302], ["Ca", "3a", 0, 0, 0.5158], ["Pd", "3a", 0, 0, 0.3181], ["Pd", "3a", 0, 0, 0.8184], ["Pd", "9b", 0.167, 0.833, 0.4013], ["Pd", "9b", 0.1668, 0.8332, 0.9021], ["Au", "3a", 0, 0, 0.6364]], "relaxed_in": "r²SCAN", "starting_structure": "a calculated one from the Alexandria database"}, "ground_state": {"method": "r²SCAN", "program": "dft", "energy_above_hull_meV_per_atom": 20, "magnetic_order": "none"}, "notes_on_the_results": {"notes": ["The parameters are for atoms at rest. Velocities are for the γ ray of 77.3 keV. The splitting has the sign of eQVzz, for the ground level's tabulated quadrupole moment Q of +547 mb (Stone, IAEA, INDC(NDS)-0833, 2021).", "At Au the isomer shift comes out as +1.10 mm/s.", "By Löwdin's projections in the DFT code, Au's d orbitals hold 9.77 electrons, and dxy + dx²−y² − (dxz + dyz)/2 − dz² is 0.00, with z along the axis of Vzz. These counts move charge from anions to cations, so they compare only between sites with like neighbours, and to about 0.03 electron. A positive imbalance makes Vzz more positive, but uneven p orbitals, which aren't counted, often outweigh it.", "The isomer shift is against a source in Pt, from the density at the nucleus by a straight line that is fitted to the measured shifts of 12 sites. It misses those by nearly a fifth of their range, so the shift isn't given as a value."]}, "run_times": {"this_property": ["r²SCAN single point with electric field gradients (12 atoms, 864 k-points): 42 s on 4 vCPUs (AMD EPYC).", "r²SCAN single point with electric field gradients on a coarser k-mesh as a check (12 atoms, 500 k-points): 71 s on 4 vCPUs (Intel Xeon).", "r²SCAN single point (12 atoms, 500 k-points): 61 s on 4 vCPUs (AMD EPYC).", "Together these used 12 vCPU-minutes."]}}